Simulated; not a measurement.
{"formula": "HgCd2SeS2", "space_group": "Cmc2_1", "property": "point defect", "of": {"defect": "N on S's site"}, "method": {"name": "r²SCAN+rVV10 supercell at one k-point, searched from several starting structures in PBEsol, corrected for its size, and set against HSE06's band edges", "program": "VASP 6.6.1, with our DFT code for the band edges and the permittivity, and pydefect 0.10.1 for the correction", "known_error": "Twenty-four acceptors' levels were 0.26 eV from measured ones on average, and mostly too deep; formation energies were 0.5 eV off for Schottky and Frenkel pairs, nearly all in halides, and a like calculation of neutral oxygen vacancies was 0.8 eV off."}, "notes": ["Charges from +3 to −1 were calculated, in a supercell of 48 atoms whose images lie 10.0 Å apart. There, at one mean-value k-point, away from Γ, VASP relaxed 17 defect structures with PBEsol, and then, with r²SCAN+rVV10, the best at each charge that the defect held. A relaxation stops, often at its first step in the second functional, once it is predicted to gain under 4 meV more in the first or 8 meV in the second, and that gain is counted. One that runs out of steps may have up to 50 meV left. The size correction (after Kumagai and Oba) uses a static permittivity of 11.2 to 13.3 by axis.", "N₂ is taken as no richer than at 1000 K and 1 bar, and all else is at 0 K.", "The remaining notes are on the crystal's structure and ground state.", "Without spin–orbit coupling, a narrow gap in r²SCAN+rVV10 of a compound of Sb, Te, Hg or Tl can be too wide as well as too narrow."], "caution": "Some of these results are doubtful; see the notes after them.", "values": {"host_band_gap_eV": 1.39, "stable_charges": null, "transition_levels": [{"charges": "+3/+2", "above_valence_band_eV": 0.04, "below_conduction_band_eV": 1.35}, {"charges": "+2/+1", "above_valence_band_eV": null, "below_conduction_band_eV": null}, {"charges": "+1/-1", "above_valence_band_eV": null, "below_conduction_band_eV": null}], "formation_energy_with_fermi_level_at_valence_band_top_eV": {"+3": 3.85, "+2": 3.89, "+1": null, "-1": 4.56}, "formation_energy_with_fermi_level_in_mid_gap_eV": 3.86, "growth_for_these_energies": {"favours_the_defect": "most", "chemical_potentials_from_elements_at_0_K_eV": {"N": -1.03, "S": -0.63}, "in_equilibrium_with": ["the phases into which the crystal would decompose, in its place", "elemental Hg", "N₂ gas at 1000 K and 1 bar", "solid CdS from the Materials Project", "solid HgSe from the Materials Project", "solid CdSe from the Materials Project"]}, "unpaired_electrons": {"+3": 2, "+2": 1, "+1": 0, "-1": 0}}, "structure": {"cell": {"a": 12.623, "b": 7.278, "c": 6.87}, "sites": [["Hg", "4a", 0, 0.1774, 0], ["Cd", "8b", 0.1722, 0.3383, 0.4831], ["Se", "4a", 0, 0.1718, 0.6115], ["S", "8b", 0.1696, 0.3363, 0.114]], "relaxed_in": "r²SCAN+rVV10", "starting_structure": "a calculated one from the Alexandria database"}, "ground_state": {"method": "r²SCAN+rVV10", "program": "our DFT code", "energy_above_hull_meV_per_atom": 29, "magnetic_order": "none"}, "notes_on_the_results": {"notes": ["Aligned by the mean electrostatic potential, HSE06's valence-band top lies 0.32 eV below r²SCAN+rVV10's, and its conduction-band bottom 0.26 eV above r²SCAN+rVV10's, whose gap is 0.81 eV with the supercell's settings. These values leave out spin–orbit coupling, which narrows the ground state's gap by 0.03 eV. Unless it is said below, a deep level stays put while those edges move, so its depth changes by that edge's shift.", "At a charge of −1, it has 1 Hg at 2.16 Å and 3 Cd at 2.18 Å, where S had 3 Cd at 2.53 Å and 1 Hg at 2.56 Å. At a charge of +2, with one unpaired electron and 73% of the atoms' spin on one N, it has 1 S at 1.66 Å, 1 Hg at 2.25 Å and 1 Cd at 2.27 Å, where S had 3 Cd at 2.53 Å and 1 Hg at 2.56 Å (of which 2 Cd are now 3.03 to 4.50 Å away), and lies 1.4 Å off the site, and one S atom has moved 1.5 Å towards the defect's site. At a charge of +3, with two unpaired electrons and 61% of the atoms' spin on one N, it has 1 S at 1.57 Å, 1 Cd at 2.35 Å and 1 Hg at 2.71 Å, where S had 3 Cd at 2.53 Å and 1 Hg at 2.56 Å (of which 2 Cd are now 3.13 to 4.27 Å away), and lies 1.3 Å off the site, and one S atom has moved 1.6 Å towards the defect's site.", "At a charge of +1 it or the atoms near it can rearrange, but the best such structure that was found misses being stable by 0.23 eV where it comes nearest: it has 1 S at 1.79 Å, 1 Hg at 2.22 Å and 2 Cd at 2.24 to 2.27 Å, where S had 3 Cd at 2.53 Å and 1 Hg at 2.56 Å (of which 1 Cd is now 4.31 Å away), and lies 1.2 Å off the site, and one S atom has moved 1.3 Å towards the defect's site.", "These energies put the crystal 29 meV per atom above its competing phases of other formulas, which is within the functional's error, so it is taken as level with them, which narrows the chemical potentials' range or fixes them.", "The following capture's numbers are only for information, and aren't settled, since one of its two states is never stable. At a charge of 0 the defect can capture an electron from the conduction-band bottom, which frees 1.18 eV. The atoms then move, by 11.3 amu^½ Å in mass-weighted distance, and give 0.42 eV to phonons, so the emission peaks at 0.76 eV. Of that relaxation, 0.11 eV is the correction for the cell's size, mostly for the ions' polarisation beyond it. The motion and its forces are only those within the cell. By the forces that set off that motion, the phonons' mean energy is 16 meV, and so the Huang–Rhys factor is 27. That makes the band 0.19 eV wide at half its height in the cold, and 0.35 eV at 300 K. The two states' parabolas cross 0.34 eV up, which is the classical barrier to capture without light. Any error in HSE06's gap passes into these energies. This capture is at the level (0/−1), 0.21 eV above the valence-band top and 1.18 eV below the conduction-band bottom. That isn't among the levels above, since the state at a charge of 0 misses being stable by 0.01 eV where it comes nearest. In that state the hole traps itself. 46% of its orbital is on one Se, with 7% on one N nearby. The Se's 2 bonds to Cd, of 2.64 Å, lengthen by 0.02 Å, and its 2 bonds to Hg, of 2.67 to 2.79 Å, lengthen by between 0.30 and 0.37 Å.", "That near the valence-band top, and at so high a charge, (+3/+2) may not lie in the gap at all, given the error of the correction for the cell's size.", "The closed shell at a charge of +1 came out unstable beside a stable open one, from whose structure it wasn't started. So a lower form or spin of it may have been missed, and its energy and levels aren't settled.", "These numbers aren't settled, and are only for information. The charges that came out stable are +3, +2 and −1. With the Fermi level at the valence-band top, the formation energy came out at 4.34 eV at a charge of +1. Counted from the valence-band top, the runs put the level (+2/−1) at 0.22 eV.", "With the Fermi level at the valence-band top, the formation energy is 4.34 eV at a charge of 0. By these runs that charge is never stable.", "The level (+3/+2) lies inside r²SCAN's own valence band, and would leave the gap if it moved with that edge to HSE06's. Each charge's spin was chosen at a k-point that splits degenerate levels, and in PBEsol unless another came close there, so a higher one may be the true one. Only the nearest neighbours are listed, so longer bonds may be left out."]}, "run_times": {"this_property": ["Our DFT code, r²SCAN single point, 2 runs (12 atoms): 14 s (36 k-points) and 27 s (120 k-points) on 4 vCPUs (AMD EPYC).", "Our DFT code, r²SCAN single point with band energies (12 atoms, 72 k-points, bands at 84 k-points): 18 s on 16 vCPUs (AMD EPYC).", "Our DFT code, r²SCAN single point with band energies (12 atoms, 72 k-points, bands at 4 k-points): 24 s on 4 vCPUs (AMD EPYC).", "Our DFT code, HSE06 single point (12 atoms, 60 k-points): 1.8 min on 16 vCPUs (AMD EPYC).", "Our DFT code, r²SCAN single point with band energies (12 atoms, 64 k-points, bands at 4 k-points): 17 s on 4 vCPUs (AMD EPYC).", "Our DFT code, r²SCAN DFPT Γ-point phonons, permittivity and Born charges with their ground state (12 atoms, 72 k-points, further k-points of its own for the field's response): 1.8 min on 16 vCPUs (AMD EPYC).", "pydefect, finite-size charge corrections, 21 runs: 2 to 3 s each on 4 vCPUs, summing to 43 s.", "Its runs, timed or not, include those on the perfect crystal, and any on an element, but not those behind its hull of competing phases."]}}